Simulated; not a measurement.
{"formula": "MgZrIn6", "space_group": "P4/mmm", "property": "relaxed structure and formation energy", "method": {"name": "r²SCAN", "program": "dft", "known_error": "On alloys and other crystals with few anions or none in our tests, it missed measured formation enthalpies by 0.05 eV per atom and volumes by 1.5% on average. Its competing phases and elements may have used any of our builds. Put on one zero, their energies agreed within 0.13 meV per atom in nine of ten, but about one magnetic run in fifty ended in another state."}, "notes": ["A learned potential took the relaxation's first steps, and DFT finished it. No distortion of lower symmetry was looked for, except any that an order of spins or orbitals brings, so the crystal may be unstable against one.", "The hull is built from a list of measured and predicted phases of these elements, in the same method. Most of those were relaxed by a learned potential and then loosely by DFT, which in a few left the potential's cell as it was.", "In our tests the cohesive energies of 22 transition metals missed by 0.4 eV per atom on average, and a compound carries its elements' errors in proportion.", "The states at the Fermi level are averaged over about 0.1 eV.", "A label such as In1 counts that element's sites, in the structure's order.", "The formation energy is relative to hcp Mg, ω-Zr (lower in r²SCAN than its usual form) and tetragonal In.", "Our list of phases has no other structure of this formula, so none was compared."], "structure": {"cell": {"a": 6.469, "c": 4.395}, "sites": [["Mg", "1a", 0, 0, 0], ["Zr", "1c", 0.5, 0.5, 0], ["In", "2f", 0, 0.5, 0], ["In", "4k", 0.2486, 0.2486, 0.5]], "relaxed_in": "r²SCAN", "before_relaxation": {"source": "a calculated one from the Alexandria database", "space_group": "P4/mmm", "cell": {"a": 6.504, "c": 4.466}, "sites": [["Mg", "1a", 0, 0, 0], ["Zr", "1c", 0.5, 0.5, 0], ["In", "2f", 0, 0.5, 0], ["In", "4k", 0.2492, 0.2492, 0.5]]}}, "values": {"formation_energy_eV_per_atom": -0.159, "energy_above_hull_meV_per_atom": 59, "cohesive_energy_eV_per_atom": 2.88, "band_gap_eV": 0.0, "states_at_fermi_level_per_eV_per_atom": 0.43, "unenhanced_sommerfeld_coefficient_mJ_per_K2_per_mol_of_atoms": 1.02, "density_g_per_cm3": 7.26, "volume_Å3_per_atom": 22.99, "magnetic_order": "none", "dimensions_of_bonding": 3, "is_polar": false, "nearest_neighbours_Å": {"Mg–In": 3.16, "In–In": 3.17, "Zr–In": 3.18}, "neighbours": {"Mg": "12 In (8 at 3.16 and 4 at 3.23 Å) [cuboctahedron]", "Zr": "12 In (8 at 3.18 and 4 at 3.23 Å) [cuboctahedron]", "In1": "8 In at 3.17 Å, 2 Mg at 3.23 Å and 2 Zr at 3.23 Å [cuboctahedron]", "In2": "2 Mg at 3.16 Å, 8 In (4 at 3.17, 2 at 3.22 and 2 at 3.25 Å) and 2 Zr at 3.18 Å [cuboctahedron]"}, "lowest_mixture_of_other_formulas": [{"formula": "ZrIn6", "space_group": "P6_3/mmc", "share_of_atoms": 0.7, "formation_energy_eV_per_atom": -0.219, "structure_is_from": "our own calculations"}, {"formula": "MgIn", "space_group": "P4/mmm", "share_of_atoms": 0.2, "formation_energy_eV_per_atom": -0.136, "structure_is_from": "the Materials Project"}, {"formula": "MgZrIn2", "space_group": "P4/mmm", "share_of_atoms": 0.1, "formation_energy_eV_per_atom": -0.374, "structure_is_from": "Alexandria"}], "energy_above_that_mixture_meV_per_atom": 59}, "notes_on_the_results": {"notes": ["No lower state came from starting with parallel or opposed spins."]}, "run_times": {"relaxation_and_ground_state": ["The learned potential PET-MAD, first guess at the structure, which DFT may not use (8 atoms): 13 s on 4 vCPUs (AMD EPYC).", "r²SCAN single point, 10 runs: from 6 s (8 atoms, 180 k-points, light settings) to 15 s (16 atoms, 96 k-points, spin-polarised, light settings) on 4 vCPUs (AMD EPYC), summing to 1.8 min.", "r²SCAN single point (16 atoms, 96 k-points, spin-polarised, light settings): 11 s on 16 vCPUs (AMD EPYC).", "r²SCAN relaxation (8 atoms, 192 k-points, 4 steps): 15 s on 4 vCPUs (AMD EPYC).", "r²SCAN relaxation (8 atoms, 504 k-points, 4 steps): 9 s on 16 vCPUs (AMD EPYC).", "r²SCAN single point with band energies (8 atoms, 216 k-points, bands at 138 k-points): 8 s on 16 vCPUs (AMD EPYC).", "Together these used 17 vCPU-minutes."]}}